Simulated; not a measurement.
{"material": "amorphous Zn₄₆Al₃₆In₁₈ oxide", "family": "amorphous oxide semiconductors", "design": {"base": "Zn", "second": "In", "second_percent": 18, "third": "Al", "third_percent": 36, "fourth": null, "fourth_percent": 0}, "nominal_atomic_percent": {"Al": 15.86, "In": 7.93, "O": 55.95, "Zn": 20.26}, "method": "One cell of this glass, which learned potentials quenched from the melt and DFT then relaxed. One cell's values scatter about the glass's. Springs kept the hot anions from pairing. So fast a quench leaves more disorder than a real glass has, and the composition may really crystallise or unmix. VASP then calculated the cells in r²SCAN+rVV10 at one k-point, without spin. A cell counts as relaxed if no force is over 0.15 eV/Å. A learned potential proposes how the ions follow a strain or a field, and directions in which it slides are pinned. That can leave one cell's modulus a fifth too high. The moduli are Voigt's averages, an upper bound. Neighbours are counted within 1.32 times the cation's usual distance to its three nearest anions, and their means are over the cations. The mean bond length averages each kind of bond's median. The formation energy is from the elements' crystals and molecules, whose runs had their own cutoff and k-meshes, with no correction. The electrons' responses are plain r²SCAN's. The spectrum is of independent electrons on a finer mesh, with the empty bands raised by HSE06's shift. Tauc's line is fitted where α is 30,000 to 200,000 per cm, and no gap is given where it ends well below the cells' lowest transitions. The index is at 633 nm, from ε∞ in a finite field, with that spectrum's dispersion.", "check_against_measurements": {"summary": "Against measurements on dense films and bulk glasses of oxides and oxynitrides, this method's mean error, and its root-mean-square error in a change, were: density 1% low and 5% (45 cases); Young's modulus 18% low and 21% (29 cases); index 1% high and 3% (34 cases); dielectric constant κ 3% low and 37% (76 cases); Tauc gap 13% low and 23% (31 cases, and 1 with no value). Over amorphous materials of all sorts, they were 1% high and 2% for 50 bond lengths, and 1% high and 13% for 53 coordination numbers. No formation energy or thermal conductivity was compared.", "properties": {"density": {"bar": "met", "least_change_taken_as_resolved": "12%"}, "Young's modulus": {"bar": "missed, with an error in a change of 21% (23% among films), against a bar of 11% and 64% for predicting no change", "least_change_taken_as_resolved": "26%"}, "refractive index": {"bar": "missed, with an error in a change of 4.1% among films, against a bar of 3.5% and 19% for predicting no change", "least_change_taken_as_resolved": "7%"}, "dielectric constant κ": {"bar": "missed, with an error in a change of 37% (45% among films), against a bar of 15% and 90% for predicting no change", "least_change_taken_as_resolved": "57%"}, "mean bond length": {"bar": "missed, with an error in a change of 2.7% among films, against a bar of 2% and 22% for predicting no change", "least_change_taken_as_resolved": "4%"}, "mean coordination number": {"bar": "missed, with an error in a change of 13% (15% among films), against a bar of 10% and 69% for predicting no change", "least_change_taken_as_resolved": "17%"}}}, "atoms_in_the_cell": {"Al": 16, "In": 8, "O": 57, "Zn": 21}, "density_g_per_cm3": 5.032, "youngs_modulus_gpa": 120.651, "mean_coordination": 4.667, "mean_bond_length_angstrom": 1.971, "formation_energy_ev_per_atom": -2.24, "static_dielectric_constant": 12.502, "refractive_index": 1.902, "bulk_modulus_gpa": 114.201, "shear_modulus_gpa": 45.566, "electronic_dielectric_constant": 3.498, "hse06_gap_between_levels_at_gamma_ev": 3.182, "failures": [], "structure_from_the_learned_potential": {"cubic_cell_side_angstrom": 10.646, "positions_angstrom": {"Al": [[7.55, 3.744, 7.004], [6.551, 6.506, 8.15], [1.829, 7.445, 1.117], [8.693, 2.968, 1.887], [2.493, 2.266, 5.534], [4.847, 0.469, 4.642], [1.234, 7.482, 4.21], [8.744, 8.737, 7.918], [2.79, 2.236, 2.683], [0.259, 1.581, 3.718], [0.726, 1.336, 0.811], [5.218, 6.659, 10.49], [3.46, 10.254, 7.233], [3.336, 8.932, 10.195], [4.167, 8.204, 4.777], [3.792, 1.114, 10.31]], "In": [[3.208, 4.208, 0.424], [5.688, 1.703, 8.151], [8.218, 0.744, 4.632], [2.448, 4.984, 3.791], [8.989, 6.911, 10.296], [6.527, 9.431, 9.921], [10.232, 6.109, 6.385], [9.478, 3.48, 9.247]], "O": [[3.713, 8.612, 6.428], [9.352, 7.086, 7.989], [9.648, 2.261, 0.504], [10.406, 0.871, 5.227], [1.602, 6.241, 7.401], [0.384, 8.4, 5.412], [6.279, 4.694, 4.046], [1.993, 1.105, 10.228], [7.146, 10.563, 1.054], [7.46, 3.339, 8.801], [8.255, 2.081, 6.322], [1.51, 2.909, 6.866], [6.965, 5.466, 6.836], [0.637, 7.529, 10.374], [10.456, 10.416, 0.523], [8.611, 8.95, 9.752], [7.267, 0.517, 8.881], [10.187, 5.12, 10.189], [5.154, 0.1, 6.37], [6.316, 0.92, 3.825], [0.621, 5.816, 4.458], [10.317, 1.816, 8.448], [1.493, 2.81, 4.069], [4.586, 10.145, 10.216], [8.745, 6.691, 4.85], [3.705, 1.043, 8.353], [9.354, 4.538, 2.186], [1.931, 5.684, 1.628], [3.434, 7.212, 0.023], [6.867, 8.265, 7.974], [2.567, 9.172, 8.617], [9.405, 4.265, 7.063], [2.344, 0.481, 6.141], [5.999, 7.987, 0.729], [7.075, 6.043, 9.787], [2.328, 9.206, 0.93], [3.768, 1.811, 4.32], [3.309, 4.092, 5.566], [4.805, 2.581, 10.095], [8.227, 9.681, 6.288], [1.341, 0.8, 2.536], [8.835, 7.496, 1.688], [4.057, 9.719, 3.87], [3.92, 1.201, 1.604], [5.879, 3.085, 6.707], [1.574, 2.952, 1.325], [2.226, 4.245, 9.255], [8.664, 9.648, 3.353], [9.285, 1.936, 3.16], [4.843, 6.618, 8.659], [5.878, 7.869, 4.871], [2.974, 7.075, 4.174], [6.969, 2.989, 1.477], [10.243, 9.809, 7.9], [5.119, 5.082, 0.635], [0.858, 7.98, 2.594], [3.722, 3.805, 2.568]], "Zn": [[9.115, 8.586, 4.875], [1.726, 2.061, 8.585], [3.205, 7.349, 7.787], [7.322, 8.792, 2.02], [8.69, 0.43, 10.644], [2.994, 10.153, 2.371], [5.127, 3.675, 5.109], [1.088, 5.971, 9.264], [0.686, 10.111, 6.286], [0.54, 9.38, 9.566], [10.262, 2.552, 6.483], [10.071, 9.139, 1.969], [6.844, 6.22, 5.034], [5.978, 1.227, 1.879], [8.835, 0.713, 7.71], [2.564, 4.545, 7.312], [5.694, 4.336, 2.344], [6.297, 9.129, 6.317], [6.377, 3.846, 10.313], [0.38, 4.551, 1.295], [9.27, 6.172, 3.09]]}}, "structure_relaxed_by_dft": {"cubic_cell_side_angstrom": 10.626, "positions_angstrom": {"Al": [[7.51, 3.741, 6.972], [6.528, 6.496, 8.156], [1.825, 7.44, 1.121], [8.677, 2.979, 1.864], [2.48, 2.283, 5.535], [4.833, 0.463, 4.619], [1.248, 7.477, 4.205], [8.743, 8.694, 7.932], [2.79, 2.232, 2.679], [0.255, 1.577, 3.709], [0.726, 1.35, 0.802], [5.206, 6.657, 10.504], [3.483, 10.211, 7.209], [3.338, 8.914, 10.166], [4.179, 8.177, 4.738], [3.778, 1.122, 10.283]], "In": [[3.21, 4.219, 0.441], [5.694, 1.716, 8.161], [8.18, 0.769, 4.593], [2.422, 4.964, 3.784], [8.973, 6.877, 10.319], [6.529, 9.412, 9.932], [10.218, 6.095, 6.371], [9.472, 3.468, 9.196]], "O": [[3.739, 8.582, 6.391], [9.335, 7.042, 7.986], [9.648, 2.283, 0.486], [10.379, 0.871, 5.219], [1.588, 6.226, 7.334], [0.393, 8.381, 5.408], [6.325, 4.623, 4.06], [1.978, 1.107, 10.187], [7.148, 10.55, 1.061], [7.442, 3.323, 8.769], [8.193, 2.09, 6.27], [1.495, 2.898, 6.88], [6.935, 5.461, 6.837], [0.623, 7.512, 10.373], [10.415, 10.424, 0.544], [8.604, 8.913, 9.756], [7.262, 0.516, 8.884], [10.165, 5.105, 10.144], [5.152, 0.094, 6.341], [6.282, 0.942, 3.792], [0.592, 5.816, 4.41], [10.254, 1.772, 8.393], [1.477, 2.811, 4.071], [4.586, 10.128, 10.211], [8.725, 6.683, 4.871], [3.719, 1.015, 8.336], [9.328, 4.55, 2.164], [1.92, 5.684, 1.647], [3.447, 7.22, 0.09], [6.859, 8.25, 7.973], [2.604, 9.138, 8.577], [9.375, 4.25, 7.026], [2.326, 0.496, 6.179], [6.014, 7.968, 0.761], [7.054, 6.023, 9.79], [2.279, 9.222, 0.878], [3.744, 1.8, 4.325], [3.285, 4.081, 5.568], [4.788, 2.59, 10.076], [8.226, 9.671, 6.309], [1.345, 0.806, 2.533], [8.84, 7.481, 1.723], [4.033, 9.699, 3.847], [3.901, 1.202, 1.592], [5.825, 3.092, 6.711], [1.586, 2.949, 1.323], [2.285, 4.408, 9.265], [8.637, 9.647, 3.371], [9.27, 1.945, 3.137], [4.826, 6.63, 8.671], [5.896, 7.865, 4.814], [2.981, 7.041, 4.167], [6.96, 2.985, 1.45], [10.24, 9.76, 7.91], [5.117, 5.082, 0.666], [0.893, 8.017, 2.6], [3.727, 3.797, 2.589]], "Zn": [[9.101, 8.575, 4.885], [1.673, 1.767, 8.422], [3.191, 7.312, 7.741], [7.316, 8.778, 2.056], [8.666, 0.478, 10.599], [2.968, 10.119, 2.343], [5.096, 3.617, 5.072], [1.085, 6.0, 9.224], [0.674, 10.081, 6.296], [0.51, 9.362, 9.596], [10.22, 2.555, 6.434], [10.046, 9.135, 1.975], [6.828, 6.195, 5.021], [5.953, 1.235, 1.84], [8.782, 0.679, 7.638], [2.578, 4.507, 7.349], [5.707, 4.339, 2.354], [6.299, 9.099, 6.302], [6.375, 3.871, 10.285], [0.379, 4.548, 1.256], [9.314, 6.156, 3.124]]}}, "run_times": ["melt and quench on the learned potential PET-MAD-S 1.6 (with VASP's single points, to correct its pressure), 6 runs (100 to 102 atoms): 2,926 to 3,509 s each on 16 vCPUs (AMD EPYC).", "r²SCAN+rVV10 relaxation in VASP, 6 runs (100 to 102 atoms): 529 to 3,512 s each on 16 vCPUs (AMD EPYC, Intel Xeon).", "r²SCAN response to a field in VASP, 4 runs (100 to 102 atoms): 1,446 to 2,490 s each on 16 vCPUs (AMD EPYC).", "r²SCAN+rVV10 force constants in VASP, 4 runs (100 to 102 atoms): 1,572 to 1,807 s each on 16 vCPUs (AMD EPYC, Intel Xeon).", "r²SCAN+rVV10 elastic constants in VASP, 6 runs (100 to 102 atoms): 1,835 to 3,130 s each on 16 vCPUs (AMD EPYC, Intel Xeon).", "HSE06 levels in VASP, 4 runs (100 to 102 atoms): 185 to 309 s each on 16 vCPUs (AMD EPYC).", "r²SCAN optical spectrum in VASP, 4 runs (100 to 102 atoms): 1,242 to 1,897 s each on 16 vCPUs (AMD EPYC, Intel Xeon)."]}